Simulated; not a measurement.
{"formula": "Ag4Zn4In", "space_group": "I4/mmm", "property": "orbital make-up of the electronic states", "method": {"name": "r²SCAN, with Löwdin's projections of the states", "program": "our DFT code", "known_error": "In our tests on 61 crystals, our DFT code and VASP agreed within 0.05 eV on a centre and 1 point on a share nine times in ten, but another choice of orbitals often changes a share by 10 to 60% of itself, and typically moves a centre by 0.1 eV, or by 0.3 for an early metal's d and 0.7 for a metal's p."}, "notes": ["Our DFT code projects the states on free atoms' orbitals, made orthogonal by Löwdin's method, and our own script averages over energy, so counts and shares are approximate.", "A shell's centre is the mean energy of the middle 80% of its filled states, over all its element's atoms, and its marks are the means around their 10% and 90% points. Its count includes its share of the bonds, so a formally empty shell has one too.", "In our tests against measurement (in arXiv:1505.05245 and arXiv:2007.11150), r²SCAN put the d states of Zn and Cd 1.6 to 3.2 eV too high.", "Energies are from the Fermi level, and states are counted down to −12 eV, or −17 for Zn 3d, In 5s and In 5p. A shell may have gaps between its marks, so its centre is a mean and needn't be a level. Weight in a distant band can pull a mark far out, and the centre too.", "Densities of states are of both spins, and are converged to about 5%, except beside narrow peaks and in dips. Those at the Fermi level are averaged over about 0.1 eV, so beside a steep edge they take in its tail.", "These states are calculated without spin–orbit coupling, which would split In 5p."], "caution": "Some of these results are doubtful; see the notes after them.", "values": {"filled_shells": {"Ag 4d": {"electrons_per_atom": 9.8, "centre_eV": -5.34, "lower_mark_eV": -6.6, "upper_mark_eV": -4.2}, "Zn 3d": {"electrons_per_atom": 10.0, "centre_eV": -7.91, "lower_mark_eV": -8.2, "upper_mark_eV": -7.3}, "In 5s": {"electrons_per_atom": 1.5, "centre_eV": -6.2, "lower_mark_eV": -9.6, "upper_mark_eV": -1.6}, "In 5p": {"electrons_per_atom": 3.2, "centre_eV": -3.77, "lower_mark_eV": -8.0, "upper_mark_eV": -0.6}}, "states_at_the_fermi_level_per_eV_per_atom": 0.25, "mean_states_per_eV_per_atom_in_ranges_from_the_fermi_level": {"−1.5 to 0 eV": 0.27, "−0.3 to 0 eV": 0.25, "0 to 0.3 eV": 0.24, "0 to 1.5 eV": 0.27}, "shares_at_the_fermi_level_percent": {"In 5p": 22, "Ag 4d": 7, "In 5s": 3, "Zn 3d": 1, "the rest": 66}, "states_at_the_fermi_level_per_eV_per_atom_of_its_element": {"Ag 4d": 0.038, "Zn 3d": 0.005, "In 5s": 0.076, "In 5p": 0.49}}, "structure": {"cell": {"a": 8.707, "c": 3.908}, "sites": [["Ag", "8i", 0.3273, 0, 0], ["Zn", "8h", 0.326, 0.326, 0], ["In", "2a", 0, 0, 0]], "relaxed_in": "r²SCAN", "starting_structure": "a calculated one from the Alexandria database"}, "ground_state": {"method": "r²SCAN", "program": "our DFT code", "energy_above_hull_meV_per_atom": 64, "magnetic_order": "none"}, "notes_on_the_results": {"notes": ["Within 1.5 eV of the Fermi level the density of states, per eV and atom and averaged over about 0.1 eV, is highest (0.34) at +0.85 eV. Within 1.5 eV of the Fermi level it is lowest (0.23) at +0.30 eV.", "The rest of the states lies in shells that aren't named, such as most elements' outer s, or in no orbital, as between the atoms. At the Fermi level it is so large that the named shells are a poor description. Most metals' empty p shells aren't projected on, so their neighbours' counts and shares take in part of that weight."]}, "run_times": {"this_property": ["Our DFT code, r²SCAN single point with density of states (9 atoms, 10×10×10 k-mesh, 18×18×18 k-mesh for the density of states): 49 s on 16 vCPUs (Intel Xeon)."]}}